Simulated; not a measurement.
{"property": "capture of carriers at a defect's level", "host": "β-Ga₂O₃", "formula": "Ga2O3", "space_group": "C2/m", "defect": "Ca on a site of Ga next to Ti on a site of Ga", "symbol": "Ca_Ga–Ti_Ga", "level": "(+1/0)", "lies_on": "site 2 of Ga's 2 kinds (6 O at a mean 2.00 Å in the crystal) and site 2 of Ga's 2 kinds (6 O at a mean 2.00 Å in the crystal)", "series": ["Capture at the levels of Ca_Ga–Ti_Ga in β-Ga₂O₃", "Capture at the (+1/0) level of Ca_Ga in β-Ga₂O₃, alone and with a neighbouring defect", "Capture at the (+1/0) level of Ti_Ga in β-Ga₂O₃, alone and with a neighbouring defect"], "method": "Every value is calculated by DFT, and not measured, in our plane-wave PAW DFT code. Each is under its method's name: the screened hybrid HSE06; DD-r²SCAN, which is r²SCAN with a share of 1/ε∞ = 0.265 of unscreened exact exchange; the middle-range hybrid HISS; or plain r²SCAN, whose gap is too narrow. The cell has 170 sites, on r²SCAN's lattice, with one mean-value k-point and smooth cutoffs centred on 510 eV (HSE06 and HISS) and 540 eV (DD-r²SCAN and r²SCAN). Each charge's start came from a search of many sites, shapes and spins in r²SCAN and HSE06, on an earlier build. HSE06 relaxed those starts. To find two states that a downhill path joins, one charge's structure is then given the other charge and relaxed. Each method relaxed both states at those spins, and followed each along the line through the minima, with closed shells kept unpolarised. Lower electronic states were searched for at both minima's structures, and not at the other points. The points take a looser SCF tolerance than the default, which moved a test's energy by under 0.2 meV. Where the carrier leaves its orbital on the defect, the difference of the two curves is extended as a straight line. Levels have Kumagai and Oba's correction (Phys. Rev. B 89, 195205), and count from that method's own band edges. The ions beyond the cell are added, as a second vibration that a point charge displaces, to the relaxation energies, Huang–Rhys factors, light, barriers and cross-sections. Cross-sections follow Alkauskas, Yan and Van de Walle (Phys. Rev. B 90, 075202), on each method's anharmonic curves. All take HSE06's electron–phonon coupling with the bands within 26 meV of the edge, uncorrected for the cell's charge, and a point charge's Sommerfeld factor at HSE06's harmonic mean mass. That analysis is by our own code. There is no spin–orbit coupling, dispersion term, vibrational entropy or narrowing of the gap by vibrations.", "lab_check": {"result": "This kind missed most of the marks that were set before it was compared with measurements. Only its levels passed. The figures are HSE06's, mostly for Si, Ge and GaN, and no gate oxide or silicon nitride was checked.", "levels": "Passed in HSE06 and DD-r²SCAN, and missed in the other two. 55 of 57 were found, and missed by 0.13 eV on average (10% of the gap), and by up to 0.67. DD-r²SCAN's missed by 0.13, HISS's by 0.18 and r²SCAN's by 0.28. Differences within a host missed by 0.14 eV, which is 90% of their mean size, though those over 0.2 eV had the right sign in 93% of pairs. The only three in oxides (Ga₂O₃ and ZnO) were all about 0.4 eV too shallow (34 to 71% of their depth). HSE06's gaps of GaN and AlN are 8% too narrow, and the other hybrids' 5 to 16% too wide. Oxides' gaps may be further off.", "relaxation_energies": "Missed. 20 were too large by 0.17 eV on average (53% of the measured mean), as an offset and not a factor, and the other hybrids' were larger still. In GaN about 0.07 eV of that comes from how the measured ones are defined. Changes within a host were good to 28%, and those over 0.1 eV had the right sign in 96% of pairs. Ten phonon energies were 37% too low, largely as they leave out the ions beyond the cell.", "light": "Missed. All 16 energies were too low, by 0.45 eV on average (17%; DD-r²SCAN's missed by 12% and HISS's by 11%) and by up to 1.3 in ZnO, though changes over 0.2 eV within a host all had the right sign. Ten widths in GaN were within 11% on average, but their order was unreliable.", "cross_sections": "Missed badly. 30 of 44 got a value. The 16 that release under three times their relaxation energy were off by a median factor of 10, and by up to 10⁵. The other 14 were off by a median factor of about 6,000, and by up to 10¹⁰ or more, nearly all too low, as were all 7 at attractive centres.", "barriers": "Missed. The cross-sections' own had a value for only 11, which missed by 0.02 eV on average, or as much as their size. Of the 16 classical barriers on the curves, 8 were under 0.1 eV, and the rest were 0.12 to 2.3 eV. So a high barrier or a small cross-section here doesn't show that the real capture is slow."}, "known_error": "A random sample, of 69 levels of 25 defects, was repeated in HSE06 in a cell about twice as large, at one k-point. In gaps over 2 eV the levels moved by 0.3% of the gap on average, the relaxation energies by 1.5% of their mean and the barriers by 5% of theirs. In narrower gaps those were 1.3%, 7% and 27%, the last mostly in a few cases. Cross-sections typically moved under twofold, but at worst by over 10⁵ (in Ge). By the later, fuller set of those repeats, about one in nine distances between the minima, and one in seven Huang–Rhys factors, moved by 10% or more. Searching 26 crossings in all coordinates changed their barriers by about 20% of their mean, and lowered 5 by over 0.1 eV. In a small cell, VASP's HSE06 repeated 172 sums of the two relaxation energies to 0.3% of their mean in the wider gaps, and to 0.5% in the narrower. In one more it ended in another electronic state, and was 55% higher. A barrier that rests on an extended curve is rough. Searching 61 defects again, with three times the random moves, found a lower state at 7 of their 183 stable charges (4%).", "definitions": "Q is the mass-weighted distance along the straight line from the higher charge's minimum (x = 0) to the lower's (x = 1). A charge's relaxation energy is its energy at the other's structure above its own minimum. Its phonon energy is from the cell's curvature along Q about that minimum, and its Huang–Rhys factor counts the phonons in its relaxation. A barrier on the curves is the least classical energy at which the two states meet, with the carrier at its band's edge. Tunnelling or a crossing off the line can make a real activation energy far lower, and a repulsive centre's field adds to it. Marcus's is (released − λ)²/4λ, for the mean relaxation energy λ, where the two are within twofold. A capture is inverted if it releases more than the final charge's relaxation energy. Light's energies are vertical ones, between the level and that band's edge. They're given where they lie in the gap and both charges keep the carrier on the defect, and don't show that it glows. A width is at half height, for a Gaussian. It takes one vibration along the line for all those in the cell, and so is narrower than they would give wherever soft and stiff ones both take part. A cross-section is for direct capture by many phonons alone, into one final structure, and is the coefficient over √(3kT/m), with the density-of-states mass. It leaves out capture through excited or hydrogen-like states, other vibrations, Auger capture and light, so a real one can be far larger. The carrier is taken to be in its band, though many oxides trap holes by themselves. A host's atom between the sites, with an empty site beside it, has sometimes just swung aside by about 1 Å, with its bonds whole. A small v is a vacancy.", "notes_with_values_in_HSE06_unless_they_name_another_method": ["In this host HSE06 traps a hole with no defect, about 0.24 eV from its band's edge. So a defect binds one only by as much as its level is deeper than that.", "Some of these results are doubtful; see the notes after them."], "band_gap_eV": {"HSE06": 4.21, "DD-r²SCAN": 5.54, "HISS": 5.39, "r²SCAN": 3.02}, "level_above_valence_band_eV": {"HSE06": 0.49, "DD-r²SCAN": 1.28, "HISS": 1.11, "r²SCAN": -0.09}, "distance_between_the_minima_u½Å": {"HSE06": 2.81, "DD-r²SCAN": 2.96, "HISS": 3.02, "r²SCAN": 0.84}, "longest_move_of_an_atom_Å": {"HSE06": 0.23, "DD-r²SCAN": 0.24, "HISS": 0.25, "r²SCAN": 0.05}, "part_of_each_relaxation_energy_from_ions_beyond_the_cell_eV": 0.3, "states": [{"charge": 1, "net_spin_μB": 1, "structure_in_HSE06": "One Ca lies on a 6-fold site of Ga, with 6 O at 2.14 to 2.30 Å. One Ti lies on a 6-fold site of Ga, with 6 O at 1.80 to 2.11 Å. Those two atoms are 3.09 Å apart.", "relaxation_is_a_rough_one_from_an_extended_curve_in": "HSE06 and r²SCAN", "relaxation_energy_eV": {"HSE06": 0.94, "DD-r²SCAN": 1.22, "HISS": 1.33, "r²SCAN": 0.36}, "phonon_energy_meV": {"HSE06": 28, "DD-r²SCAN": 30, "HISS": 30, "r²SCAN": 25}, "Huang_Rhys_factor": {"HSE06": 26.0, "DD-r²SCAN": 35.0, "HISS": 38.0, "r²SCAN": 6.3}}, {"charge": 0, "net_spin_μB": 0, "structure_in_HSE06": "One Ca lies on a 6-fold site of Ga, with 6 O at 2.15 to 2.34 Å. One Ti lies on a 6-fold site of Ga, with 6 O at 1.80 to 2.12 Å. Those two atoms are 3.11 Å apart.", "relaxation_energy_eV": {"HSE06": 1.32, "DD-r²SCAN": 1.46, "HISS": 1.52, "r²SCAN": 0.41}, "phonon_energy_meV": {"HSE06": 35, "DD-r²SCAN": 35, "HISS": 36, "r²SCAN": 37}, "Huang_Rhys_factor": {"HSE06": 33.0, "DD-r²SCAN": 36.0, "HISS": 38.0, "r²SCAN": 6.8}}], "electron_capture": {"reaction": "Ca_Ga–Ti_Ga(+1) + e⁻ → Ca_Ga–Ti_Ga(0)", "centre": "attractive", "energy_released_eV": {"HSE06": 3.72, "DD-r²SCAN": 4.27, "HISS": 4.28, "r²SCAN": 3.11}, "barrier_rests_on_an_extended_curve_in": "r²SCAN", "barrier_on_the_curves_eV": {"r²SCAN": "over 2.5"}, "Marcus's_barrier_eV": {"HSE06": 1.48, "DD-r²SCAN": 1.6, "HISS": 1.43, "r²SCAN": "over 2.5"}, "emitted_light_eV": {"HSE06": 2.4, "DD-r²SCAN": 2.81, "HISS": 2.76, "r²SCAN": 2.7}, "its_width_at_0_K_eV": {"HSE06": 0.57, "DD-r²SCAN": 0.59, "HISS": 0.59, "r²SCAN": 0.41}, "absorbed_light_that_frees_the_carrier_eV": {"DD-r²SCAN": 5.49}, "doubts_on_the_cross_section": "An attractive centre often captures much faster through its hydrogen-like states.", "direct_multiphonon_cross_section_at_300_K_cm²": {"HSE06": "under 1e-24", "DD-r²SCAN": "under 1e-24", "HISS": "under 1e-24", "r²SCAN": "under 1e-24"}, "in_HSE06": {"coupling_eV_per_u½Å": 0.0046, "coupling_taken_at": "Ca_Ga–Ti_Ga(+1)", "Sommerfeld_factor_at_300_K": 7.7}}, "hole_capture": {"reaction": "Ca_Ga–Ti_Ga(0) + h⁺ → Ca_Ga–Ti_Ga(+1)", "centre": "neutral", "energy_released_eV": {"HSE06": 0.49, "DD-r²SCAN": 1.28, "HISS": 1.11, "r²SCAN": -0.09}, "barrier_rests_on_an_extended_curve_in": "HSE06, DD-r²SCAN and r²SCAN", "barrier_on_the_curves_eV": {"HSE06": 0.07, "DD-r²SCAN": 0.0, "HISS": 0.01}, "Marcus's_barrier_eV": {"HSE06": 0.09, "DD-r²SCAN": 0.0, "HISS": 0.02, "r²SCAN": 0.15}, "emitted_light_eV": {"DD-r²SCAN": 0.06}, "absorbed_light_that_frees_the_carrier_eV": {"HSE06": 1.81, "DD-r²SCAN": 2.73, "HISS": 2.63, "r²SCAN": 0.32}, "doubts_on_the_cross_section": "A value over 1.1e-14 cm² passes what s-wave scattering allows at 300 K, so it only shows that the capture is very fast.", "direct_multiphonon_cross_section_at_300_K_cm²": {"HSE06": 4.6e-15, "DD-r²SCAN": 5e-14, "HISS": 3.4e-14, "r²SCAN": 1.5e-17}, "its_range_among_the_hybrids_in_decades": 1.0, "in_HSE06": {"coupling_eV_per_u½Å": 0.037, "coupling_taken_at": "Ca_Ga–Ti_Ga(+1)", "Sommerfeld_factor_at_300_K": 1.0, "coefficient_at_300_K_cm³_per_s": 2.8e-08, "cross_section_cm²": {"150 K": 3.6e-15, "450 K": 5.5e-15}, "its_activation_energy_near_300_K_eV": 0.01}}, "agreement_between_methods": {"the_level_lies": {"in the gap's lower half": "HSE06, DD-r²SCAN and HISS", "outside the gap": "r²SCAN"}, "the_lower_barrier_on_the_curves_is": {"the hole's": "HSE06, DD-r²SCAN, HISS and r²SCAN"}, "the_electron's_capture_is": {"inverted": "HSE06, DD-r²SCAN, HISS and r²SCAN"}, "the_hole's_capture_is": {"not inverted": "HSE06, HISS and r²SCAN", "inverted": "DD-r²SCAN"}, "range_of_λ_among_the_hybrids_as_percent_of_its_mean": 23}, "atoms_in_HSE06": {"orbital_that_takes_the_carrier": "By Löwdin's projections at x = 0.5 and one k-point, which can make like atoms differ, it has 66% on O10 (mostly p) and 10% on O14 (mostly p), and 4% on the half of the atoms that is furthest from the defect.", "bonds_and_near_distances_that_change_most_Å_from_+1_to_0": ["O10–Ga1 2.069 → 1.890", "O10–Ca1 2.302 → 2.176", "Ga1–O15 1.958 → 2.074", "Ga2–O10 1.907 → 1.796", "O12–Ga3 2.108 → 2.039", "Ga2–O13 1.810 → 1.862"], "columns": "atom | place at x = 0, in Å from the defect's middle | move to x = 1, in Å | moments at x = 0 and 1, in μB | Bader charges likewise", "nearest_atoms": ["Ca1 | -0.01 -1.55 -0.01 | 0.01 -0.03 -0.03 | 0.01 0.00 | 1.59 1.58", "Ti1 | 0.01 1.55 0.01 | 0.01 -0.01 0.00 | 0.00 0.00 | 2.44 2.44", "O1 | 0.39 0.30 -1.23 | 0.01 0.00 -0.01 | 0.00 0.00 | -1.26 -1.25", "O2 | 0.31 3.06 -1.10 | 0.00 0.00 0.00 | 0.00 0.00 | -1.29 -1.30", "O3 | -1.91 1.51 -0.29 | 0.00 0.00 0.00 | 0.00 0.00 | -1.31 -1.32", "O4 | -0.13 0.19 1.49 | 0.00 0.01 0.00 | 0.00 0.00 | -1.35 -1.34", "O5 | 1.92 1.55 0.70 | 0.00 0.01 0.00 | 0.00 0.00 | -1.34 -1.34", "O6 | -0.16 3.08 1.46 | 0.01 -0.01 -0.01 | 0.00 0.00 | -1.35 -1.35", "O7 | -2.11 -1.53 -0.37 | -0.01 0.00 0.02 | 0.01 0.00 | -1.36 -1.36", "O8 | 2.07 -1.53 0.82 | 0.00 0.02 0.02 | 0.00 0.00 | -1.37 -1.37", "O9 | -0.11 -3.24 1.51 | 0.00 0.01 0.02 | 0.00 0.00 | -1.36 -1.36", "O10 | 0.41 -3.38 -1.33 | 0.09 0.06 0.10 | 0.79 0.00 | -0.82 -1.36", "Ga1 | 0.01 -4.72 0.18 | 0.02 0.10 -0.13 | 0.01 0.00 | 2.05 2.05", "Ga2 | -0.16 -3.10 -3.13 | 0.07 -0.02 0.22 | 0.01 0.00 | 1.98 1.97", "O11 | -1.87 -4.54 -0.32 | -0.04 -0.03 0.03 | 0.04 0.00 | -1.32 -1.34", "O12 | 1.92 -4.60 0.73 | 0.02 -0.02 0.03 | 0.01 0.00 | -1.34 -1.35", "O13 | 1.27 -3.04 -4.25 | -0.01 0.00 0.04 | 0.00 0.00 | -1.34 -1.35", "O14 | 2.75 -4.54 -2.32 | 0.09 -0.04 -0.03 | 0.06 0.00 | -1.31 -1.34", "O15 | -0.14 -6.16 1.51 | 0.00 0.02 -0.04 | 0.00 0.00 | -1.35 -1.35", "Ga3 | 1.78 -6.12 2.18 | -0.01 0.02 -0.03 | 0.00 0.00 | 2.05 2.05"]}, "curves_in_HSE06": {"columns": "x | Q in u½Å | the cell's energy in eV above its own minimum, of Ca_Ga–Ti_Ga(+1) | of Ca_Ga–Ti_Ga(0). Brackets mark a point that the curve leaves out, as one charge's electrons are changing their state there or before it, and a dash one that wasn't obtained.", "points": ["-1.86 | -5.23 | 2.600 | 6.905", "-1.36 | -3.82 | 1.397 | 4.942", "-0.89 | -2.49 | 0.598 | 3.310", "-0.43 | -1.22 | 0.144 | 2.006", "0.00 | 0.00 | 0.000 | 1.022", "0.25 | 0.70 | 0.047 | 0.591", "0.50 | 1.41 | 0.181 | 0.270", "0.75 | 2.11 | 0.374 | 0.069", "1.00 | 2.81 | (0.543) | 0.000", "1.36 | 3.82 | (0.755) | 0.152", "1.71 | 4.80 | – | 0.614", "2.05 | 5.77 | – | 1.414", "2.41 | 6.76 | – | 2.614"]}, "host_crystal": {"primitive_cell_Å": ["0.0000 3.0398 0.0000", "-1.3888 0.0000 5.6410", "6.1283 -1.5199 0.0022"], "supercell_matrix": [[-2, -2, -1], [-4, 1, 0], [1, -1, -2]], "nearest_image_Å": 12.6, "means_over_directions_in_r²SCAN": {"optical_permittivity": 3.78, "static_permittivity": 11.0, "mean_longitudinal_optical_phonon_meV": 80}, "masses_of_one_band_and_valley_in_HSE06": {"electron": {"density_of_states": 0.27, "harmonic_mean": 0.27}, "hole": {"density_of_states": 3.7, "harmonic_mean": 3.6}}}, "notes_on_the_results": {"notes_with_values_in_HSE06_unless_they_name_another_method": ["In DD-r²SCAN the carrier changes its orbital on the defect between the minima. The curves keep to one orbital, so barriers beyond that change are less sure.", "In r²SCAN the level lies outside the gap, so one of the two charges would give up its carrier to a band."]}, "run_times": ["HSE06 relaxation and search for lower electronic states in our DFT code, 3 runs (170 atoms): 29 to 33 s each on one H100.", "HSE06 in our DFT code: both charges' relaxations, the points of both curves, and the searches for lower electronic states (170 atoms): 239 s on one H100.", "HSE06 relaxation of the perfect supercell, and band edges in the primitive cell, in our DFT code (170 atoms): 19 s on one H200.", "HSE06 electron–phonon couplings with the band edges in our DFT code (170 atoms): 191 s on one H100.", "DD-r²SCAN in our DFT code: both charges' relaxations, the points of both curves, and the searches for lower electronic states (170 atoms): 286 s on one H100.", "DD-r²SCAN relaxation of the perfect supercell, and band edges in the primitive cell, in our DFT code (170 atoms): 17 s on one H200.", "HISS in our DFT code: both charges' relaxations, the points of both curves, and the searches for lower electronic states (170 atoms): 294 s on one H100.", "HISS relaxation of the perfect supercell, and band edges in the primitive cell, in our DFT code (170 atoms): 51 s on one H200.", "r²SCAN in our DFT code: both charges' relaxations, the points of both curves, and the searches for lower electronic states (170 atoms): 1,339 s on 32 vCPUs (AMD EPYC 9755).", "r²SCAN relaxation of the perfect supercell, and band edges in the primitive cell, in our DFT code (170 atoms): 20 s on 32 vCPUs (AMD EPYC)."]}